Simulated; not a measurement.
{"formula": "ZrRhGa", "space_group": "P6_3/mmc", "property": "optical response and colour of a metal", "method": {"name": "r²SCAN", "program": "dft", "known_error": "In our tests on 21 metals, its reflectance near 633 nm missed the measured one by 4 percentage points in the median, but by 19 to 28 in copper, TiN and AuAl₂, and in an earlier test by 38 in VN."}, "notes": ["The spectrum is that of independent particles, without local fields or spin–orbit coupling. The free electrons' damping isn't calculated, but taken as 0.1 eV. The transitions between bands are smeared by 0.1 eV, and their lifetimes, which would smooth peaks and dips, are left out.", "A reflectance is a flat surface's at normal incidence, and the colour is that of its mirror reflection in daylight. They and ε are means over polarisations. The film is free-standing and has that mean ε, and the sunlight is AM1.5G. The sphere is far smaller than the wavelength, and a value for a range is a mean over photon energy. The dip is the lowest clear local minimum from 390 to 750 nm, and its place is only rough.", "The lowest plasmon is taken as the first energy at which ε₁ rises through zero with an ε₂ under 2, or under 5 if that zero is sharp. The strongest peak of energy loss can lie far higher. Over 8 eV ε₁ often grazes zero, so the plasmon can be many eV wide, and another zero could have counted. Its energy hasn't been tested against measurement."], "values": {"unscreened_plasma_energy_of_free_electrons_eV": 4.77, "least_unscreened_plasma_energy_over_polarisations_eV": 4.18, "polarisation_of_plasmon_and_onset": "along c", "lowest_plasmon_eV": 16.67, "interband_onset_eV": null, "reflectance_percent": {"450 nm": 48, "550 nm": 52, "633 nm": 52, "650 nm": 54}, "permittivity_at_633_nm": {"ε1": -1.5, "ε2": 16}, "dip_in_reflectance": {"wavelength_nm": 470, "reflectance_percent": 47}, "interband_ε2": {"0.5 eV": 75, "0.75 eV": 61, "1 eV": 33, "1.25 eV": 24, "1.5 eV": 20, "2 eV": 16, "3 eV": 16, "5 eV": 8.3}, "plasmonic_quality_−ε1/ε2_at_633_nm": 0.09, "colour_CIELAB": {"L*": 77, "a*": 0, "b*": 3, "C*": 3}, "sunlight_absorbed_by_an_opaque_piece_percent": 40, "daylight_through_a_10_nm_film_percent": 27, "width_of_hyperbolic_range_eV": 0.0, "absorption_of_a_small_sphere_in_water_um2_per_um3": {"400 to 700 nm": 15, "700 to 1350 nm": 5.4}, "mean_interband_ε2_from_800_to_2500_nm": 40}, "structure": {"cell": {"a": 4.466, "c": 5.713}, "sites": [["Zr", "2a", 0, 0, 0], ["Rh", "2c", "1/3", "2/3", 0.25], ["Ga", "2d", "1/3", "2/3", 0.75]], "relaxed_in": "r²SCAN", "starting_structure": "a calculated one from the Alexandria database"}, "ground_state": {"method": "r²SCAN", "program": "dft", "energy_above_hull_meV_per_atom": 77, "magnetic_order": "none"}, "notes_on_the_results": {"notes": ["The free electrons' plasma energy is 4.77 eV (4.2 across c and 5.8 along c). The plasmon is given for light polarised along c, where the crystal conducts best. That polarisation's ε₁ first rises through zero at 3.62 eV, but with an ε₂ of 11 that is too damped to count as a plasmon. The lowest zero that is sharp, or has little loss, is the plasmon at 16.67 eV.", "For light polarised along c, the ε₂ of the transitions between bands is already over 1 at 0.3 eV, the lowest energy that is looked at, so no onset is given. A clear window, in which it stays under 1 just above the plasmon, is looked for only where the plasmon lies under 5 eV.", "At 633 nm, by axis, ε is 1.6 + 16i across c and −7.6 + 17i along c. Depending on the polarisation, it reflects 48% across c and 61% along c, a contrast of 13 points.", "The absorption of a small sphere of it in water has no strong, clear peak between 0.5 and 5 eV, but rises to 57 μm² per μm³ by 5 eV. The sphere's plasmon needs ε₁ near −3.5 and a small ε₂.", "From 1.87 eV to 3.06 eV, ε₁ is negative for one polarisation and positive for another, and that is the widest of several such stretches. But to count as hyperbolic it has to be larger in size than ε₂ in both, and no such range is 0.05 eV wide. Within that stretch it comes nearest at 2.56 eV, where ε is 4.7 + 14i across c and −4.6 + 14i along c.", "The remaining notes are on the crystal's structure and ground state.", "The crystal lies 77 meV per atom above another structure of this formula, one from the Materials Project in space group P-62m."]}, "run_times": {"this_property": ["r²SCAN single point with independent-particle optics (6 atoms, 800 k-points, 95 bands, k·p interpolation between the k-points): 89 s on 4 vCPUs (Intel Xeon)."]}}